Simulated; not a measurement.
{"formula": "Y2PdPt3Al2", "space_group": "P3m1", "property": "relaxed structure and formation energy", "method": {"name": "r²SCAN", "program": "our DFT code", "known_error": "On alloys and other crystals with few anions or none in our tests, it missed measured formation enthalpies by 0.05 eV per atom and volumes by 1.5% on average. Its competing phases and elements may have used any of our builds. Put on one zero, their energies agreed within 0.13 meV per atom in nine of ten, but about one magnetic run in fifty ended in another state."}, "notes": ["A learned potential took the relaxation's first steps, and DFT finished it. No distortion of lower symmetry was looked for, except any that an order of spins or orbitals brings, so the crystal may be unstable against one.", "The values with spin–orbit coupling rest on a further run, with no atom moved. All the others leave it out. In our tests on six compounds, our DFT code and VASP differed by 0.01 eV per atom on average in the coupling's effect on the formation energy.", "The hull is built from a list of measured and predicted phases of these elements, in the same method. Most of those were relaxed by a learned potential and then loosely by DFT, which in a few left the potential's cell as it was.", "In our tests the cohesive energies of 22 transition metals missed by 0.4 eV per atom on average, and a compound carries its elements' errors in proportion.", "The states at the Fermi level are averaged over about 0.1 eV.", "A label such as Y1 counts that element's sites, in the structure's order.", "The formation energy is relative to hcp Y (ferromagnetic in r²SCAN, unlike the real metal; the moments lower that metal by about 40 meV per Y atom), fcc Pd (ferromagnetic in r²SCAN, unlike the real metal; the moments lower that metal by about 10 meV per Pd atom), fcc Pt and fcc Al.", "Our list of phases has no other structure of this formula, so none was compared."], "structure": {"cell": {"a": 4.319, "c": 9.242}, "sites": [["Y", "1a", 0, 0, 0], ["Y", "1b", "1/3", "2/3", 0.4973], ["Pd", "1a", 0, 0, 0.6671], ["Pt", "1a", 0, 0, 0.3325], ["Pt", "1b", "1/3", "2/3", 0.1688], ["Pt", "1b", "1/3", "2/3", 0.8254], ["Al", "1c", "2/3", "1/3", 0.2501], ["Al", "1c", "2/3", "1/3", 0.7565]], "relaxed_in": "r²SCAN", "before_relaxation": {"source": "a calculated one from the Open Quantum Materials Database", "space_group": "P3m1", "cell": {"a": 4.349, "c": 9.254}, "sites": [["Y", "1a", 0, 0, 0], ["Y", "1b", "1/3", "2/3", 0.4965], ["Pd", "1a", 0, 0, 0.6661], ["Pt", "1a", 0, 0, 0.3336], ["Pt", "1b", "1/3", "2/3", 0.167], ["Pt", "1b", "1/3", "2/3", 0.8264], ["Al", "1c", "2/3", "1/3", 0.25], ["Al", "1c", "2/3", "1/3", 0.7557]]}}, "values": {"formation_energy_eV_per_atom": -1.2, "energy_above_hull_meV_per_atom": 15, "cohesive_energy_eV_per_atom": 5.77, "band_gap_eV": 0.0, "states_at_fermi_level_per_eV_per_atom": 0.49, "unenhanced_sommerfeld_coefficient_mJ_per_K2_per_mol_of_atoms": 1.16, "density_g_per_cm3": 10.27, "volume_Å3_per_atom": 18.66, "magnetic_order": "none", "formation_energy_with_spin_orbit_eV_per_atom": -1.18, "band_gap_with_spin_orbit_eV": 0.0, "states_at_fermi_level_with_spin_orbit_per_eV_per_atom": 0.5, "dimensions_of_bonding": 3, "is_polar": true, "nearest_neighbours_Å": {"Pt–Al": 2.57, "Pd–Al": 2.63, "Y–Pt": 2.92}, "neighbours": {"Y1": "7 Pt (3 at 2.94, 3 at 2.97 and 1 at 3.07 Å), 1 Pd at 3.08 Å and 6 Al (3 at 3.36 and 3 at 3.40 Å)", "Y2": "5 Pt (3 at 2.92, 1 at 3.03 and 1 at 3.04 Å), 3 Pd at 2.95 Å and 6 Al (3 at 3.38 and 3 at 3.46 Å)", "Pd": "3 Al at 2.63 Å, 4 Pt (3 at 2.89 and 1 at 3.09 Å) and 4 Y (3 at 2.95 and 1 at 3.08 Å)", "Pt1": "3 Al at 2.61 Å, 3 Pt at 2.92 Å, 4 Y (3 at 2.92 and 1 at 3.07 Å) and 1 Pd at 3.09 Å", "Pt2": "3 Al at 2.60 Å, 4 Pt (3 at 2.92 and 1 at 3.17 Å) and 4 Y (3 at 2.94 and 1 at 3.04 Å)", "Pt3": "3 Al at 2.57 Å, 3 Pd at 2.89 Å, 4 Y (3 at 2.97 and 1 at 3.03 Å) and 1 Pt at 3.17 Å", "Al1": "6 Pt (3 at 2.60 and 3 at 2.61 Å) and 6 Y (3 at 3.38 and 3 at 3.40 Å) [distorted icosahedron]", "Al2": "3 Pt at 2.57 Å, 3 Pd at 2.63 Å and 6 Y (3 at 3.36 and 3 at 3.46 Å) [distorted icosahedron]"}, "lowest_mixture_of_other_formulas": [{"formula": "Y2Pt4Al3", "space_group": "Cmce", "share_of_atoms": 0.45, "formation_energy_eV_per_atom": -1.257, "structure_is_from": "Alexandria"}, {"formula": "YPt", "space_group": "Pnma", "share_of_atoms": 0.2, "formation_energy_eV_per_atom": -1.351, "structure_is_from": "the Materials Project"}, {"formula": "YPd5Al2", "space_group": "I4/mmm", "share_of_atoms": 0.2, "formation_energy_eV_per_atom": -0.957, "structure_is_from": "the Materials Project"}, {"formula": "YPt3Al2", "space_group": "P6_3/mmc", "share_of_atoms": 0.15, "formation_energy_eV_per_atom": -1.257, "structure_is_from": "OQMD"}], "energy_above_that_mixture_meV_per_atom": 15}, "notes_on_the_results": {"notes": ["No lower state came from starting with parallel or opposed spins."]}, "run_times": {"relaxation_and_ground_state": ["The learned potential PET-MAD, first guess at the structure, which DFT may not use (8 atoms): 15 s on 4 vCPUs (AMD EPYC).", "Our DFT code, r²SCAN single point, 10 runs: from 9 s (8 atoms, 243 k-points, light settings) to 33 s (16 atoms, 128 k-points, spin-polarised, light settings) on 4 vCPUs (AMD EPYC), summing to 2.9 min.", "Our DFT code, r²SCAN single point, 2 runs (16 atoms, 128 k-points, spin-polarised, light settings): 21 to 22 s each on 16 vCPUs (AMD EPYC).", "Our DFT code, r²SCAN relaxation (8 atoms, 300 k-points, 5 steps): 10 s on 16 vCPUs (AMD EPYC).", "Our DFT code, r²SCAN single point with band energies (8 atoms, 405 k-points, bands at 191 k-points): 11 s on 16 vCPUs (AMD EPYC).", "Our DFT code, r²SCAN single point with density of states (8 atoms, 196 k-points, 1,568-point k-mesh for the density of states): 16 s on 4 vCPUs (AMD EPYC).", "Our DFT code, r²SCAN+SOC single point with density of states (8 atoms, 196 k-points, 1,568-point k-mesh for the density of states): 21 s on 16 vCPUs (AMD EPYC).", "Together these used 36 vCPU-minutes."]}}